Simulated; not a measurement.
{"formula": "CuAl3Se5", "space_group": "P1", "property": "Seebeck coefficient against doping and temperature", "of": {"carriers": "holes"}, "method": {"name": "Boltzmann equation at a constant relaxation time, on HSE06's bands with spin–orbit coupling, as our own script fitted them to its levels and r²SCAN's", "program": "The DFT code and BoltzTraP2 26.3.1", "known_error": "In our only tests with gaps over 1 eV in r²SCAN, on three oxides and TiCoSb, whose gaps reach 2.2 eV, it fell short of all 14 measured coefficients, typically by a third."}, "notes": ["BoltzTraP2 interpolated the bands from 537 k-points that symmetry leaves distinct, and misses further points near the edges by about 1 meV.", "Each mass is that of one parabolic band with as many holes and the same conductivity or Seebeck coefficient.", "The values without an axis are for grains of all orientations side by side. In so low a symmetry the axes are the conductivity's principal ones, which are found anew at each doping and temperature.", "While one sign of carrier conducts, the coefficient depends on how the relaxation time changes with energy, and not on its length. The second set of values has scattering in proportion to the density of states, which in doped crystals missed measurements by more, nearly always falling short, and sometimes had the wrong sign.", "Doping only moves the Fermi level in the static crystal's bands, which is crude at 10²¹ per cm³. Phonon drag and polarons are left out, and whether the crystal can be so doped or so heated isn't calculated.", "The remaining notes are on the crystal's structure and ground state.", "r²SCAN puts Cu's and Ag's filled d levels too high, so such a compound's gap is typically 0.6 to 1.1 eV too narrow, and can close."], "structure": {"cell": {"a": 5.534, "b": 6.728, "c": 6.799, "alpha": 79.7, "beta": 65.99, "gamma": 65.78}, "sites": [["Cu", "1a", 0, 0, 0], ["Al", "1a", 0.2342, 0.2025, 0.4084], ["Al", "1a", 0.6225, 0.5901, 0.1995], ["Al", "1a", 0.7956, 0.8021, 0.6193], ["Se", "1a", 0.1613, 0.9018, 0.3084], ["Se", "1a", 0.3631, 0.1087, 0.713], ["Se", "1a", 0.5522, 0.3072, 0.0952], ["Se", "1a", 0.7592, 0.4923, 0.5127], ["Se", "1a", 0.97, 0.6861, 0.9027]], "relaxed_in": "r²SCAN", "starting_structure": "a guess, made by putting other elements into another crystal's structure, and relaxing or resizing it with learned potentials"}, "values": {"net_doping_per_cm3": [1e+18, 1e+19, 1e+20, 1e+21], "seebeck_coefficient_microvolt_per_K": {"300 K": [539, 344, 177, 89], "600 K": [691, 493, 303, 148], "900 K": [762, 564, 368, 186]}, "seebeck_coefficient_with_scattering_by_density_of_states_microvolt_per_K": {"300 K": [442, 247, 79, -3], "600 K": [572, 374, 185, 45], "900 K": [654, 456, 262, 97]}, "seebeck_coefficient_by_axis_microvolt_per_K": {"best conducting": {"300 K": [528, 333, 163, 82], "600 K": [676, 478, 289, 142], "900 K": [750, 552, 357, 178]}, "second": {"300 K": [558, 364, 199, 92], "600 K": [704, 506, 314, 145], "900 K": [765, 567, 371, 184]}, "third": {"300 K": [585, 392, 229, 115], "600 K": [747, 549, 356, 179], "900 K": [808, 610, 413, 224]}}, "conductivity_over_relaxation_time_1e18_per_ohm_m_s": {"300 K": [0.027, 0.27, 2.3, 14], "600 K": [0.016, 0.16, 1.5, 12], "900 K": [0.011, 0.11, 1.1, 9.6]}, "conductivity_over_relaxation_time_by_axis_1e18_per_ohm_m_s": {"best conducting": {"300 K": [0.057, 0.56, 4.6, 23], "600 K": [0.03, 0.3, 2.8, 20], "900 K": [0.02, 0.2, 1.9, 16]}, "second": {"300 K": [0.02, 0.19, 1.8, 14], "600 K": [0.014, 0.14, 1.3, 11], "900 K": [0.01, 0.1, 0.99, 8.5]}, "third": {"300 K": [0.0052, 0.052, 0.51, 5.2], "600 K": [0.0049, 0.049, 0.49, 4.5], "900 K": [0.0044, 0.044, 0.44, 4.2]}}, "fermi_level_below_the_valence_band_top_eV": {"300 K": [-0.09, -0.03, 0.04, 0.15], "600 K": [-0.28, -0.16, -0.03, 0.11], "900 K": [-0.49, -0.31, -0.13, 0.07]}, "conductivity_mass_in_electron_masses": {"300 K": [1.0, 1.1, 1.2, 2.0], "600 K": [1.7, 1.8, 1.8, 2.4], "900 K": [2.5, 2.5, 2.5, 2.9]}, "seebeck_mass_in_electron_masses": {"300 K": [1.4, 1.4, 1.7, 3.1], "600 K": [2.3, 2.3, 2.4, 3.0], "900 K": [2.7, 2.7, 2.7, 2.8]}, "highest_power_factor_over_relaxation_time_1e10_W_per_m_K2_s": {"300 K": 11, "600 K": 25, "900 K": 33}, "doping_at_that_power_factor_per_cm3": {"300 K": 1e+21, "600 K": 1e+21, "900 K": 1e+21}, "seebeck_coefficient_at_that_power_factor_microvolt_per_K": {"300 K": 89, "600 K": 148, "900 K": 186}, "with_a_coefficient_of_at_least_100_microvolt_per_K": {"highest_power_factor_over_relaxation_time_1e10_W_per_m_K2_s": {"300 K": 10}, "doping_at_that_power_factor_per_cm3": {"300 K": 7e+20}, "seebeck_coefficient_at_that_power_factor_microvolt_per_K": {"300 K": 101}}, "gap_of_these_bands_eV": 2.76}, "ground_state": {"method": "r²SCAN", "program": "dft", "energy_above_hull_meV_per_atom": 2, "magnetic_order": "none"}, "notes_on_the_results": {"notes": ["The bands are r²SCAN's, corrected by a fit to HSE06's own levels at 44 k-points. Near the edges the fit misses a point that is left out of it by about 6 meV, on average.", "The bands have a gap of 2.76 eV, against a gap of 2.13 eV in r²SCAN with spin–orbit coupling.", "Within 0.3 eV of their top, the valence bands have maxima at Γ (one valley) and at Γ (one valley, 0.15 eV lower).", "The highest power factor is sought among the dopings of 10¹⁷ to 10²¹ per cm³ that give the coefficient the carriers' own sign, and leave the Fermi level within 0.5 eV of the gap. At 300, 600 and 900 K it is still rising at one of those limits. At 300 K its coefficient is under 100 μV/K in size, so the carriers' own conduction of heat would leave a poor thermoelectric."]}, "run_times": {"this_property": ["r²SCAN+SOC single point with band energies, 8 runs (9 atoms, 48 k-points): from 12 s (bands at 37 k-points) to 75 s (bands at 131 k-points) on 16 vCPUs, summing to 5.0 min.", "Gaussian-process model of a hybrid's correction to the bands, 3 runs: 4 to 6 s each on 4 vCPUs (AMD EPYC), summing to 15 s.", "HSE06+SOC single point with band energies, 2 runs (9 atoms, 3×3×3 k-mesh, light settings): 4.0 min (bands at 18 k-points) and 4.8 min (bands at 12 k-points) on 16 vCPUs (Intel Xeon).", "BoltzTraP2, band interpolation and Boltzmann transport (9 atoms, 14 bands, 537 irreducible k-points): 12 s on 4 vCPUs (AMD EPYC).", "BoltzTraP2, band interpolation and search for valleys (9 atoms, 14 bands, 537 irreducible k-points): 6 s on 4 vCPUs (AMD EPYC).", "Together these used 3.7 vCPU-hours."]}}